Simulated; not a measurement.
{"formula": "Nb3MnIr4", "space_group": "Pmma", "property": "orbital make-up of the electronic states", "method": {"name": "r²SCAN, with Löwdin's projections of the states", "program": "our DFT code", "known_error": "In our tests on 61 crystals, our DFT code and VASP agreed within 0.05 eV on a centre and 1 point on a share nine times in ten, but another choice of orbitals often changes a share by 10 to 60% of itself, and typically moves a centre by 0.1 eV, or by 0.3 for an early metal's d and 0.7 for a metal's p."}, "notes": ["Our DFT code projects the states on free atoms' orbitals, made orthogonal by Löwdin's method, and our own script averages over energy, so counts and shares are approximate.", "A shell's centre is the mean energy of the middle 80% of its filled states, over all its element's atoms, and its marks are the means around their 10% and 90% points. Its count includes its share of the bonds, so a formally empty shell has one too.", "Energies are from the Fermi level, and states are counted down to −12 eV, or −17 for Nb 4d. A shell may have gaps between its marks, so its centre is a mean and needn't be a level. Weight in a distant band can pull a mark far out, and the centre too.", "Densities of states are of both spins, and are converged to about 5%, except beside narrow peaks and in dips. Those at the Fermi level are averaged over about 0.1 eV, so beside a steep edge they take in its tail.", "The rest of the states lies in shells that aren't named, such as most elements' outer s, or in no orbital, as between the atoms. Most metals' empty p shells aren't projected on, so their neighbours' counts and shares take in part of that weight.", "These states are calculated without spin–orbit coupling, which would split Ir 5d.", "The remaining notes are on the crystal's structure and ground state.", "r²SCAN can give a metal moments that are too large, or that the real one lacks, and can choose the wrong order."], "structure": {"cell": {"a": 9.056, "b": 5.692, "c": 4.785}, "sites": [["Nb", "2a", 0, 0, 0], ["Nb", "2e", 0.25, 0, 0.3778], ["Nb", "2f", 0.25, 0.5, 0.3545], ["Mn", "2b", 0, 0.5, 0], ["Ir", "4h", 0, 0.2545, 0.5], ["Ir", "4k", 0.25, 0.2581, 0.8654]], "relaxed_in": "r²SCAN", "starting_structure": "a calculated one from the Alexandria database"}, "values": {"filled_shells": {"Nb 4d": {"electrons_per_atom": 4.2, "centre_eV": -2.96, "lower_mark_eV": -5.7, "upper_mark_eV": -0.5}, "Mn 3d": {"electrons_per_atom": 5.5, "centre_eV": -3.04, "lower_mark_eV": -5.1, "upper_mark_eV": -1.0}, "Ir 5d": {"electrons_per_atom": 7.9, "centre_eV": -3.32, "lower_mark_eV": -5.4, "upper_mark_eV": -1.1}}, "states_at_the_fermi_level_per_eV_per_atom": 0.63, "mean_states_per_eV_per_atom_in_ranges_from_the_fermi_level": {"−1.5 to 0 eV": 0.88, "−0.3 to 0 eV": 0.68, "0 to 0.3 eV": 0.65, "0 to 1.5 eV": 0.65}, "shares_at_the_fermi_level_percent": {"Nb 4d": 46, "Ir 5d": 34, "Mn 3d": 8, "the rest": 12}, "states_at_the_fermi_level_per_eV_per_atom_of_its_element": {"Nb 4d": 0.78, "Mn 3d": 0.41, "Ir 5d": 0.43}}, "ground_state": {"method": "r²SCAN", "program": "our DFT code", "energy_above_hull_meV_per_atom": 30, "magnetic_order": "antiferromagnetic"}, "notes_on_the_results": {"notes": ["Within 1.5 eV of the Fermi level the density of states, per eV and atom and averaged over about 0.1 eV, is highest (1.03) at −1.05 eV. Within 1.5 eV of the Fermi level it is lowest (0.52) at +1.05 eV."]}, "run_times": {"this_property": ["Our DFT code, r²SCAN single point with density of states (32 atoms, 96 k-points, 672-point k-mesh for the density of states, spin-polarised): 6.6 min on 16 vCPUs (Intel Xeon)."]}}